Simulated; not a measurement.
{"material": "amorphous SiO₂/largely crystalline HfO₂ with an oxide layer of 75% Nb and 25% La", "family": "dipole layers between amorphous silica and largely crystalline hafnia", "design": {"dopant": "Nb", "codopant": "La", "share": 25}, "added_cations_1e14_per_cm2": {"La": 1.81, "Nb": 5.44}, "method": "Learned potentials made this structure. NEP89 quenched the two films, and PET-MAD relaxed them, and then, with every mass set to 25 u, melted the middle of the stack at 5000 K, held it at 3200 K for 4.5 ps, cooled it to 1400 K in 9 ps and then to 100 K, and relaxed it. r²SCAN at 500 eV (PAW, Γ point, dipole correction) then relaxed it for up to 12 steps, towards 0.12 eV/Å. Atoms tagged 0 stayed where the potentials put them, and those tagged 2 moved as one body. The undoped stacks' and crystalline oxides' values were calculated beforehand in the DFT code, with the same PAW files. A threshold shift is the vacuum step of a blank, which is the same stack with a layer of HfO₂, less this stack's.", "check_against_measurements": "This method missed its check: for six elements, differences between mean shifts were 0.32 V off, where 0.25 was allowed and predicting no change gives 0.44. That supports a large change's direction, and not its size. The other quantities are unchecked. No measured shift was compared for Nb.", "limits": "There is no silicon channel, gate metal or fixed charge, and the layer was put at the interface by hand. The potentials have no explicit long-range electrostatics. PET-MAD's energies favour large dipoles more than r²SCAN's do, so it probably exaggerates differences between layers. The slab's free faces can set its gap. The melt's height is fixed by an assumed volume for each oxide, which the added thickness mostly repeats.", "note": "This is one small glass. Its step scatters from glass to glass by 0.6 to 1.2 V, depending on the layer, so only the mean of many is a prediction. A state's shares are as the DFT code divides it among the atoms, and another division would give other shares.", "zero_of_the_shifts": "The blank only adds HfO₂ to HfO₂, which should shift nothing, yet its vacuum step lies 0.26 ± 0.05 V from that of the stack with no layer, for an unknown cause. So the zero of these shifts is unsure by about that much, and those from the blank were mostly more negative than the measured ones. This layer's mean shift is negative from the blank and positive from the stack with no layer, so the calculation doesn't show which way it moves a threshold.", "threshold_shift_of_all_cells_V": {"mean": -0.256, "standard_error": 0.071, "cells": 127, "mean_from_the_stack_with_no_layer": 0.009}, "r2SCAN": {"vacuum_step_hafnia_less_silica_eV": -1.9, "slab_gap_eV": 3.468, "highest_filled_state_shares": {"Si": 0.0, "O": 0.95, "Hf": 0.04, "La": 0.0, "Nb": 0.0}, "lowest_empty_state_shares": {"Si": 0.0, "O": 0.35, "Hf": 0.02, "La": 0.01, "Nb": 0.62}, "threshold_shift_V": 0.391, "largest_force_left_eV_per_angstrom": 0.086, "dopants": {"La": {"effective_coordination_number": 4.96, "oxygen_bond_angstrom": 2.376, "share_of_its_oxygens_on_Si": 0.08, "share_of_its_oxygens_on_Hf": 0.58}, "Nb": {"effective_coordination_number": 4.35, "oxygen_bond_angstrom": 1.894, "share_of_its_oxygens_on_Si": 0.19, "share_of_its_oxygens_on_Hf": 0.58}}, "Si_O_Si_bridges": 44, "oxygens_on_one_Si": 8, "O_O_bonds": 0}, "structure_from_the_learned_potentials": {"cell_angstrom": [10.5, 10.5, 30.0], "elements": "Si O O O O O O Si O Si O O Si O Si Si O O O O O O O Si O Si Si Si O Si O O Si O Si O O O Si Si O O O O O O Si Si O O O O O O Si Si O O O O O Si Si O O O O Si O Si O Si O Hf Hf O Hf Hf Hf O O Hf Hf O O Hf Hf O Hf O O O O O O O Hf O Hf Hf O O O Hf O O O O O O Hf O O Hf O O O Hf O O O Hf O O O Hf O Hf O O O O O O O Hf Hf O Hf Hf O O O O O La O O O O Nb Nb O Nb Nb O O Nb O O O Nb O O O O O O La O", "tags": "00010101010100010110011010101001110000010110100111100011001011001011111012222121222122121121212221111221221122111111122222211221112121211221211111111111111111111111111111", "positions_angstrom": [[4.192, 7.309, 6.367], [10.113, 2.678, 7.043], [5.676, 0.878, 5.245], [4.156, 4.569, 12.232], [7.445, 2.252, 6.75], [4.086, 7.254, 12.228], [2.158, 2.069, 6.521], [4.056, 8.62, 11.308], [2.629, 6.923, 6.139], [10.264, 3.155, 11.561], [1.363, 6.406, 8.467], [2.808, 8.363, 10.254], [7.486, 5.762, 8.701], [6.693, 7.176, 8.588], [5.198, 10.013, 6.064], [8.419, 0.271, 9.927], [8.448, 8.192, 6.5], [7.66, 5.299, 10.22], [0.308, 8.733, 12.653], [10.499, 6.681, 6.1], [5.989, 3.708, 5.377], [3.47, 2.654, 10.685], [0.377, 7.937, 10.099], [3.377, 1.341, 7.317], [5.165, 5.914, 16.362], [1.363, 6.176, 6.84], [3.74, 0.43, 13.475], [5.959, 2.256, 6.127], [4.374, 0.071, 14.907], [1.162, 3.162, 7.203], [6.44, 9.789, 7.085], [8.306, 3.838, 14.733], [1.743, 7.145, 9.877], [8.884, 7.363, 11.396], [8.837, 1.728, 7.347], [5.156, 6.067, 6.007], [8.263, 9.516, 8.903], [6.666, 4.734, 7.747], [5.213, 7.354, 9.205], [8.711, 5.74, 11.372], [4.788, 8.552, 5.461], [6.057, 2.836, 11.673], [4.718, 6.012, 10.003], [4.737, 2.256, 7.227], [7.235, 0.649, 10.974], [1.644, 3.34, 8.758], [6.424, 5.077, 6.153], [7.313, 1.867, 12.078], [7.264, 1.491, 13.661], [7.666, 6.443, 15.242], [10.01, 4.739, 11.154], [8.926, 6.031, 8.018], [8.643, 1.626, 8.955], [3.774, 10.405, 6.733], [4.462, 2.992, 11.927], [8.467, 5.387, 14.342], [4.245, 7.67, 7.964], [7.83, 5.786, 5.652], [5.314, 8.577, 10.273], [1.404, 4.589, 6.516], [8.03, 5.47, 12.803], [9.985, 8.561, 11.261], [8.938, 6.659, 6.507], [8.978, 0.225, 6.735], [9.551, 10.091, 10.906], [2.813, 1.052, 8.814], [2.246, 5.93, 10.866], [2.185, 2.247, 9.808], [0.81, 2.184, 10.738], [3.807, 5.885, 11.373], [9.944, 8.715, 15.207], [8.029, 9.513, 7.293], [2.582, 7.067, 18.895], [9.52, 1.468, 24.329], [4.273, 9.302, 23.228], [0.774, 7.862, 24.752], [6.022, 1.466, 24.329], [0.766, 3.006, 19.532], [9.52, 6.718, 24.328], [6.095, 9.473, 19.196], [2.522, 8.185, 22.935], [7.77, 9.304, 23.231], [2.522, 6.714, 24.325], [4.198, 4.28, 21.006], [0.768, 5.422, 24.694], [0.772, 4.051, 23.226], [9.497, 5.618, 20.65], [7.766, 5.424, 24.701], [2.499, 0.475, 20.633], [0.685, 9.569, 21.048], [7.773, 2.616, 24.755], [0.87, 6.757, 20.904], [6.022, 2.937, 22.939], [1.589, 10.223, 15.794], [7.773, 7.866, 24.755], [4.271, 7.863, 24.754], [7.77, 4.054, 23.229], [6.012, 3.856, 19.348], [7.747, 8.226, 19.578], [5.924, 0.491, 20.594], [7.821, 9.608, 21.103], [2.522, 2.934, 22.934], [4.27, 2.613, 24.753], [4.304, 8.324, 19.391], [7.767, 0.175, 24.703], [9.51, 0.215, 22.744], [7.616, 1.584, 20.314], [7.85, 4.31, 21.042], [0.774, 2.613, 24.753], [2.517, 0.21, 22.743], [2.593, 5.686, 20.629], [0.777, 4.276, 21.122], [7.663, 6.786, 20.939], [7.958, 3.1, 18.793], [4.159, 9.931, 12.226], [4.269, 8.958, 17.36], [7.644, 4.889, 17.643], [0.772, 9.301, 23.227], [9.52, 8.189, 22.94], [6.017, 0.214, 22.743], [0.768, 0.172, 24.696], [4.272, 4.052, 23.226], [2.518, 5.46, 22.742], [0.713, 1.562, 20.952], [9.68, 4.309, 19.092], [6.022, 6.715, 24.328], [6.016, 5.463, 22.742], [6.056, 5.469, 20.619], [2.441, 1.85, 19.104], [2.135, 4.224, 15.209], [4.272, 0.172, 24.699], [4.352, 6.792, 20.756], [6.023, 8.188, 22.94], [4.218, 1.601, 20.941], [9.509, 5.464, 22.742], [8.45, 1.93, 15.271], [9.43, 0.514, 20.537], [9.521, 2.939, 22.94], [2.522, 1.465, 24.326], [0.765, 8.222, 19.547], [4.271, 5.421, 24.698], [4.232, 9.546, 21.034], [8.339, 0.058, 16.326], [5.28, 1.354, 18.771], [4.096, 1.983, 13.129], [3.069, 5.368, 16.92], [9.684, 1.834, 18.945], [9.831, 0.773, 14.086], [9.382, 9.625, 18.982], [8.784, 2.531, 11.734], [4.206, 2.952, 19.221], [6.806, 6.295, 16.965], [6.078, 6.887, 18.882], [2.42, 8.912, 16.79], [9.308, 9.093, 16.868], [9.505, 7.135, 19.27], [4.158, 3.314, 17.452], [0.56, 9.995, 14.06], [7.413, 2.257, 17.023], [10.09, 5.607, 14.597], [10.304, 2.677, 15.952], [0.449, 3.906, 14.739], [2.415, 4.368, 19.084], [2.105, 0.333, 13.376], [0.498, 3.214, 13.02], [7.791, 8.087, 17.357], [0.619, 8.446, 17.502], [2.467, 9.544, 19.118], [5.709, 0.359, 16.767], [2.506, 7.478, 15.772]]}, "structure_after_r2SCAN": {"cell_angstrom": [10.5, 10.5, 30.0], "elements": "Si O O O O O O Si O Si O O Si O Si Si O O O O O O O Si O Si Si Si O Si O O Si O Si O O O Si Si O O O O O O Si Si O O O O O O Si Si O O O O O Si Si O O O O Si O Si O Si O Hf Hf O Hf Hf Hf O O Hf Hf O O Hf Hf O Hf O O O O O O O Hf O Hf Hf O O O Hf O O O O O O Hf O O Hf O O O Hf O O O Hf O O O Hf O Hf O O O O O O O Hf Hf O Hf Hf O O O O O La O O O O Nb Nb O Nb Nb O O Nb O O O Nb O O O O O O La O", "tags": "00010101010100010110011010101001110000010110100111100011001011001011111012222121222122121121212221111221221122111111122222211221112121211221211111111111111111111111111111", "positions_angstrom": [[4.192, 7.309, 6.367], [10.113, 2.678, 7.043], [5.676, 0.878, 5.245], [4.108, 4.599, 12.238], [7.445, 2.252, 6.75], [4.026, 7.31, 12.209], [2.158, 2.069, 6.521], [3.986, 8.658, 11.259], [2.629, 6.923, 6.139], [10.185, 3.046, 11.549], [1.363, 6.406, 8.467], [2.748, 8.39, 10.207], [7.486, 5.762, 8.701], [6.693, 7.176, 8.588], [5.198, 10.013, 6.064], [8.38, 0.267, 9.924], [8.448, 8.192, 6.5], [7.652, 5.267, 10.208], [0.29, 8.633, 12.631], [10.499, 6.681, 6.1], [5.989, 3.708, 5.377], [3.418, 2.691, 10.677], [0.317, 7.954, 10.06], [3.377, 1.341, 7.317], [4.921, 5.445, 16.222], [1.363, 6.176, 6.84], [3.588, 0.44, 13.428], [5.959, 2.256, 6.127], [4.296, -0.01, 14.796], [1.162, 3.162, 7.203], [6.44, 9.789, 7.085], [8.231, 3.57, 14.668], [1.696, 7.164, 9.866], [8.878, 7.273, 11.432], [8.837, 1.728, 7.347], [5.156, 6.067, 6.007], [8.263, 9.516, 8.903], [6.666, 4.734, 7.747], [5.213, 7.354, 9.205], [8.688, 5.653, 11.389], [4.788, 8.552, 5.461], [5.965, 2.805, 11.696], [4.7, 6.03, 10.022], [4.737, 2.256, 7.227], [7.123, 0.617, 10.887], [1.644, 3.34, 8.758], [6.424, 5.077, 6.153], [7.21, 1.798, 12.021], [7.146, 1.335, 13.574], [7.456, 6.104, 15.262], [9.982, 4.645, 11.184], [8.926, 6.031, 8.018], [8.643, 1.626, 8.955], [3.774, 10.405, 6.733], [4.377, 3.012, 11.941], [8.344, 5.147, 14.34], [4.245, 7.67, 7.964], [7.83, 5.786, 5.652], [5.27, 8.594, 10.26], [1.404, 4.589, 6.516], [7.974, 5.341, 12.796], [9.923, 8.513, 11.253], [8.938, 6.659, 6.507], [8.978, 0.225, 6.735], [9.449, 10.048, 10.964], [2.813, 1.052, 8.814], [2.203, 5.97, 10.876], [2.158, 2.233, 9.8], [0.77, 2.13, 10.71], [3.764, 5.92, 11.377], [9.698, 8.503, 15.157], [8.029, 9.513, 7.293], [2.188, 6.605, 18.836], [9.12, 0.955, 24.287], [3.873, 8.788, 23.186], [0.374, 7.349, 24.711], [5.622, 0.953, 24.288], [0.387, 2.514, 19.482], [9.12, 6.204, 24.286], [5.702, 8.986, 19.196], [2.122, 7.671, 22.894], [7.37, 8.791, 23.19], [2.122, 6.201, 24.283], [3.789, 3.774, 20.967], [0.368, 4.908, 24.653], [0.372, 3.537, 23.185], [9.114, 5.143, 20.608], [7.366, 4.911, 24.66], [2.11, -0.021, 20.602], [0.291, 9.07, 21.006], [7.373, 2.103, 24.713], [0.479, 6.268, 20.859], [5.622, 2.423, 22.898], [1.481, 9.79, 15.791], [7.373, 7.352, 24.714], [3.871, 7.349, 24.712], [7.37, 3.541, 23.188], [5.618, 3.399, 19.319], [7.37, 7.764, 19.524], [5.543, -0.0, 20.578], [7.438, 9.114, 21.072], [2.122, 2.421, 22.893], [3.87, 2.1, 24.712], [3.943, 7.838, 19.359], [7.367, -0.338, 24.662], [9.11, -0.298, 22.702], [7.22, 1.106, 20.308], [7.474, 3.815, 20.979], [0.374, 2.099, 24.711], [2.117, -0.303, 22.701], [2.19, 5.187, 20.586], [0.4, 3.775, 21.081], [7.271, 6.3, 20.881], [7.587, 2.673, 18.799], [3.989, 10.005, 12.129], [3.929, 8.47, 17.323], [7.328, 4.48, 17.66], [0.372, 8.787, 23.185], [9.12, 7.676, 22.898], [5.617, -0.3, 22.702], [0.368, -0.342, 24.655], [3.872, 3.538, 23.185], [2.118, 4.947, 22.7], [0.327, 1.068, 20.907], [9.33, 3.851, 19.062], [5.622, 6.201, 24.287], [5.616, 4.95, 22.7], [5.668, 4.998, 20.572], [2.07, 1.356, 19.083], [1.835, 3.79, 15.303], [3.872, -0.342, 24.658], [3.957, 6.285, 20.698], [5.623, 7.674, 22.898], [3.826, 1.101, 20.933], [9.109, 4.951, 22.701], [8.192, 1.638, 15.288], [9.028, 0.039, 20.502], [9.121, 2.425, 22.898], [2.122, 0.952, 24.285], [0.369, 7.739, 19.504], [3.871, 4.907, 24.656], [3.829, 9.04, 21.006], [7.987, -0.294, 16.263], [4.917, 0.872, 18.774], [3.925, 2.007, 13.126], [2.852, 4.913, 16.918], [9.279, 1.369, 18.93], [9.66, 0.545, 14.159], [8.962, 9.177, 18.936], [8.685, 2.445, 11.662], [3.82, 2.451, 19.212], [6.506, 5.87, 16.921], [5.69, 6.415, 18.825], [2.066, 8.393, 16.838], [8.93, 8.717, 16.782], [9.121, 6.665, 19.23], [3.822, 2.799, 17.443], [0.448, 9.827, 14.09], [7.066, 1.894, 16.995], [9.945, 5.364, 14.677], [9.993, 2.345, 16.058], [0.138, 3.574, 14.806], [2.031, 3.889, 19.032], [1.951, 0.297, 13.469], [0.307, 2.988, 13.054], [7.383, 7.717, 17.299], [0.203, 8.056, 17.476], [2.095, 9.063, 19.068], [5.414, -0.06, 16.732], [2.129, 6.96, 15.814]]}, "run_times": ["melt and quench of 2 cells with the learned potential PET-MAD, 64 runs (170 atoms): 2,543 to 5,488 s each on 4 vCPUs (AMD EPYC, Intel Xeon).", "r²SCAN relaxation, 128 runs (170 atoms): 110 to 845 s each on 16 vCPUs (AMD EPYC, Intel Xeon).", "HSE06 single point, 4 runs (170 atoms): 463 to 545 s each on 16 vCPUs (AMD EPYC)."]}